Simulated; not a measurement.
{"formula": "Tl5AcSe4", "space_group": "C2/m", "property": "relaxed structure and formation energy", "method": {"name": "r²SCAN+rVV10", "program": "our DFT code", "known_error": "On compounds with a large volume per atom in our tests, it missed measured formation enthalpies by 0.06 eV per atom and volumes by 1.7% on average."}, "notes": ["The values with spin–orbit coupling rest on a further run, with no atom moved. All the others leave it out. In our tests on six compounds, our DFT code and VASP differed by 0.01 eV per atom on average in the coupling's effect on the formation energy.", "The hull is built from a list of measured and predicted phases of these elements, in the same method. Most of those were relaxed by a learned potential and then loosely by DFT, which in a few left the potential's cell as it was.", "Without spin–orbit coupling, which lowers free atoms of Tl, Pb, Bi and Po, the cohesive energy is too high.", "A label such as Tl1 counts that element's sites, in the structure's order.", "The formation energy is relative to hcp Tl, fcc Ac and trigonal Se.", "Our list of phases has no other structure of this formula, so none was compared.", "Actinium has no stable isotope, so this crystal is radioactive.", "Without spin–orbit coupling, a narrow gap in r²SCAN+rVV10 of a compound of Sb, Te, Hg or Tl can be too wide as well as too narrow.", "With spin–orbit coupling a gap in r²SCAN+rVV10 is usually too narrow, so it needn't be nearer the real one than the gap without."], "structure": {"cell": {"a": 19.107, "b": 4.499, "c": 8.506, "beta": 118.01}, "sites": [["Tl", "2a", 0, 0, 0], ["Tl", "4i", 0.2859, 0, 0.1793], ["Tl", "4i", 0.3523, 0, 0.7155], ["Ac", "2c", 0, 0, 0.5], ["Se", "4i", 0.1687, 0, 0.5434], ["Se", "4i", 0.4478, 0, 0.2149]], "relaxed_in": "r²SCAN+rVV10", "before_relaxation": {"source": "a calculated one from the Alexandria database", "space_group": "C2/m", "cell": {"a": 19.682, "b": 4.525, "c": 8.776, "beta": 114.49}, "sites": [["Tl", "2a", 0, 0, 0], ["Tl", "4i", 0.3027, 0, 0.183], ["Tl", "4i", 0.3473, 0, 0.6933], ["Ac", "2c", 0, 0, 0.5], ["Se", "4i", 0.1664, 0, 0.554], ["Se", "4i", 0.4626, 0, 0.2323]]}}, "values": {"formation_energy_eV_per_atom": -0.891, "energy_above_hull_meV_per_atom": 31, "cohesive_energy_eV_per_atom": 3.53, "band_gap_eV": 0.78, "gap_is_direct": false, "least_direct_gap_eV": 1.47, "density_g_per_cm3": 8.05, "volume_Å3_per_atom": 32.28, "magnetic_order": "none", "formation_energy_with_spin_orbit_eV_per_atom": -0.835, "band_gap_with_spin_orbit_eV": 0.65, "least_direct_gap_with_spin_orbit_eV": 1.22, "dimensions_of_bonding": 3, "is_polar": false, "nearest_neighbours_Å": {"Tl–Se": 2.96, "Ac–Se": 3.07}, "neighbours": {"Tl1": "4 Se at 3.33 Å and 4 Tl at 3.53 Å", "Tl2": "3 Se (1 at 2.96 and 2 at 3.07 Å) and 2 Tl at 3.51 Å [TlSe₃, with angles of 91 and 94°]", "Tl3": "4 Se (2 at 3.04, 1 at 3.10 and 1 at 3.58 Å) and 2 Tl at 3.53 Å [TlSe₄, all to one side, with angles of 84, 86, 95 and 164°; 1 more Se at 3.75 Å]", "Ac": "6 Se (2 at 3.07 and 4 at 3.11 Å) [AcSe₆ octahedron]", "Se1": "5 Tl (2 at 3.04, 2 at 3.07 and 1 at 3.10 Å) and 1 Ac at 3.07 Å", "Se2": "4 Tl (1 at 2.96, 2 at 3.33 and 1 at 3.58 Å) and 2 Ac at 3.11 Å"}, "lowest_mixture_of_other_formulas": [{"formula": "Tl2Se", "space_group": "P3", "share_of_atoms": 0.72, "formation_energy_eV_per_atom": -0.424, "structure_is_by_analogy": true}, {"formula": "TlAc5Se8", "space_group": "I-4", "share_of_atoms": 0.28, "formation_energy_eV_per_atom": -2.203, "structure_is_by_analogy": true}], "energy_above_that_mixture_meV_per_atom": 31}, "notes_on_the_results": {"notes": ["DFT reaches this structure both by itself and after a learned potential has taken the relaxation's first steps. No distortion of lower symmetry was looked for, except any that an order of spins or orbitals brings, so the crystal may be unstable against one.", "Through its 4 Se, Tl1 shares edges with 2 Tl and 2 Ac, and corners with 8 Tl (Tl–Se–Tl 61 to 121°) and 4 Ac. Through its 3 Se, Tl2 shares edges with 1 Tl and 2 Ac, and corners with 9 Tl (Tl–Se–Tl 78 to 177°). Through its 4 Se, Tl3 shares edges with 3 Tl and 2 Ac, and corners with 9 Tl (Tl–Se–Tl 61 to 177°) and 1 Ac. Through its 6 Se, Ac shares edges with 10 Tl and 2 Ac, and corners with 6 Tl.", "No moments survive from a start with parallel spins.", "The band gap is indirect, from the zone-boundary point k = (1, 0, −0.5) to a point near k = (0.74, 0.41, −0.21). The least direct gap lies at a point near k = (0.63, 0.39, −0.12). Here k is in the reciprocal axes of the conventional cell."]}, "run_times": {"relaxation_and_ground_state": ["The learned potential PET-MAD, first guess at the structure, which DFT may not use (10 atoms): 11 s on 4 vCPUs (AMD EPYC).", "Our DFT code, r²SCAN+rVV10 single point, 3 runs (10 atoms): from 47 s (48 k-points) to 1.7 min (24 k-points, spin-polarised) on 4 vCPUs (Intel Xeon), summing to 4.0 min.", "Our DFT code, r²SCAN+rVV10 relaxation, 3 runs (10 atoms): from 38 s (135 k-points, 2 steps) to 1.7 min (36 k-points, 12 steps) on 16 vCPUs (Intel Xeon), summing to 3.4 min.", "Our DFT code, r²SCAN+rVV10 relaxation (10 atoms, 20 k-points, 7 steps): 2.6 min on 4 vCPUs (Intel Xeon).", "Our DFT code, r²SCAN+rVV10 single point with band energies, 3 runs (10 atoms, 80 k-points): from 9 s (bands at 30 k-points) to 30 s (bands at 114 k-points) on 16 vCPUs, summing to 54 s.", "Our DFT code, r²SCAN+rVV10 single point with band energies, 2 runs (10 atoms, 80 k-points, bands at 15 k-points): 60 to 69 s each on 4 vCPUs (Intel Xeon).", "Our DFT code, r²SCAN+rVV10+SOC single point with band energies, 2 runs (10 atoms, 48 k-points): 35 s (bands at 12 k-points) and 14 min (with a search for the band edges over many further k-points) on 16 vCPUs.", "Together these used 5.5 vCPU-hours."]}}